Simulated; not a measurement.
{"material": "amorphous Al₅₇B₄₃ oxide", "nominal_atomic_percent": {"Al": 22.8, "B": 17.2, "O": 60.0}, "how_its_cells_were_made": "The learned potential PET-MAD-S 1.6 cooled 6 melts of about 100 atoms (starting temperature 3300 to 3700 K) at 90 to 100 K/ps, with its pressure corrected to DFT's, to 45% of their starting temperature, and then to 300 K in a few ps. VASP, in r²SCAN+rVV10 without spin, then relaxed each glass's atoms and volume at 0 K. Springs kept the hot anions from pairing. So fast a quench leaves more disorder than a real glass has, and the composition may really crystallise or unmix.", "cell": "Number 4 of 6. One cell's values scatter about the glass's.", "atoms_in_the_cell": {"Al": 22, "B": 18, "O": 60}, "structure": {"method": "A learned potential's quench, last relaxed in r²SCAN+rVV10 by our DFT code.", "cubic_cell_side_angstrom": 10.334, "positions_angstrom": {"Al": [[4.26, 1.71, 0.36], [9.42, 7.91, 6.38], [1.89, 9.46, 7.94], [3.93, 1.54, 7.85], [0.64, 5.75, 4.94], [3.97, 2.78, 4.84], [1.64, 10.05, 0.6], [6.77, 7.87, 6.87], [0.25, 7.82, 9.14], [9.47, 6.98, 2.93], [2.32, 4.18, 7.15], [4.41, 6.25, 8.59], [7.8, 0.03, 5.11], [6.23, 5.88, 3.74], [5.34, 9.7, 8.76], [9.76, 3.51, 6.43], [8.5, 9.7, 2.52], [6.48, 4.92, 0.33], [6.93, 1.68, 0.25], [7.29, 5.26, 6.93], [3.94, 7.39, 3.22], [8.83, 3.22, 9.11]], "B": [[1.73, 2.36, 3.41], [9.15, 0.79, 0.33], [5.58, 3.39, 2.43], [6.4, 8.23, 3.85], [2.31, 3.9, 1.33], [5.88, 1.32, 6.48], [9.93, 1.53, 4.27], [1.04, 1.85, 7.84], [2.63, 9.11, 4.93], [1.02, 9.17, 3.16], [8.25, 5.01, 4.46], [3.89, 8.31, 6.86], [3.43, 5.51, 5.0], [1.7, 5.94, 2.15], [6.34, 7.56, 9.56], [10.0, 5.5, 10.29], [8.78, 7.59, 0.68], [3.92, 4.0, 9.54]], "O": [[8.99, 0.55, 3.92], [0.85, 4.66, 6.39], [5.11, 3.17, 3.65], [0.66, 5.95, 3.08], [8.1, 0.62, 1.3], [4.96, 7.72, 9.61], [8.56, 1.48, 9.61], [1.6, 5.03, 1.11], [9.42, 4.52, 4.88], [1.62, 8.84, 9.62], [0.91, 0.55, 7.9], [8.09, 5.84, 3.37], [2.82, 9.15, 6.31], [0.42, 8.29, 7.44], [3.49, 4.31, 5.72], [4.62, 1.93, 6.22], [8.23, 6.74, 7.01], [8.14, 8.05, 1.82], [6.82, 1.34, 5.55], [2.5, 1.98, 4.45], [10.05, 8.76, 2.9], [3.25, 3.49, 0.44], [3.7, 8.76, 4.2], [5.59, 2.4, 1.46], [4.44, 2.7, 9.09], [2.31, 2.42, 7.5], [9.59, 4.24, 10.3], [9.17, 8.35, 9.99], [3.58, 10.24, 8.39], [8.12, 9.13, 6.27], [6.85, 8.54, 8.7], [4.91, 5.0, 9.89], [3.39, 7.27, 7.53], [0.45, 1.91, 3.27], [7.05, 9.43, 3.71], [2.83, 0.9, 0.6], [5.71, 7.54, 2.83], [5.17, 8.75, 6.83], [5.87, 0.82, 7.72], [5.84, 6.09, 7.46], [6.52, 7.44, 4.95], [1.87, 9.3, 2.16], [7.19, 3.43, 10.03], [0.04, 0.44, 0.59], [5.61, 0.53, 10.18], [1.36, 9.36, 4.49], [0.04, 2.78, 8.03], [2.34, 6.28, 5.01], [0.31, 6.11, 9.29], [4.47, 5.88, 4.19], [7.04, 6.54, 10.16], [9.86, 2.01, 5.52], [7.04, 4.84, 5.13], [2.79, 6.7, 2.18], [6.09, 4.67, 2.14], [9.49, 6.39, 1.04], [8.3, 3.92, 7.47], [9.87, 7.14, 4.89], [3.18, 4.79, 8.53], [2.26, 3.28, 2.54]]}}, "density": {"method": "The volume that VASP's r²SCAN+rVV10 gave after the learned potential's quench.", "known_error": "It was 4% from the measured density (root mean square) in 45 oxide glasses and dense films.", "g_per_cm3": 2.63}, "thermal_conductivity": {"method": "Calculated by the harmonic theory of Allen and Feldman, in r²SCAN+rVV10 without spin, by our plane-wave PAW DFT code. That relaxed the cell's atoms again at its volume, to 0.003 eV/Å, and found its force constants by perturbation theory, at 500 eV and Γ. They were interpolated to 4×4×4 wavevectors, with the long-ranged forces of the Born charges. A mode's diffusivity sums its couplings to the others by the heat flux, and we gave that sum's delta function a Gaussian's standard deviation of 1.7 meV, which is four spacings of the lower half of the modes. The modes have Bose–Einstein statistics, and the structure is frozen at every temperature. Anharmonicity, the long free paths of sound waves, any electrons' heat and a film's interfaces are left out.", "known_error": "It usually reads low, and it failed its check on films. For about 55 bulk oxide glasses at room temperature, it gave a median 0.8 of the measured value, and 0.65 to 1.1 for eight in ten. About a quarter of those were measured as diffusivities, which we multiplied by our own heat capacities. For 19 oxide and nitride films the median was 0.8 too, but that range was 0.5 to 1.6, and it predicted the changes between one laboratory's films no better than assuming none. In–Zn and In–Ga–Zn oxides read 0.45 to 0.75, and no oxide of Hf or Zr could be checked. Other temperatures are nearly unchecked, and the cold values can be much lower still, as Si₃N₄'s was at 100 K.", "at_300_k_w_per_m_k": 0.998, "along_x_y_and_z_at_300_k_w_per_m_k": [1.1, 0.958, 0.94], "by_temperature_w_per_m_k": {"100 K": 0.442, "150 K": 0.649, "200 K": 0.802, "250 K": 0.915, "300 K": 0.998, "400 K": 1.11, "500 K": 1.17, "600 K": 1.22}}, "dielectric_response": {"method": "Perturbation theory in r²SCAN+rVV10 by our DFT code, on a shifted 2×2×2 mesh, with the ions' part from the harmonic modes at Γ. One soft mode can dominate that part in a cell.", "known_error": "These weren't themselves checked against measurements. In 356 oxide cells both constants were a median 2% above those of a method in VASP, whose static constant erred by about 25% against measured oxides. That one was 1.6 to 1.8 times too high for five of nine films with much La or Zr, and only 0.4 to 0.6 of the four highest measured constants, those of Nb₂O₅, SrTa₂O₆, LaLuO₃ and a bismuth borate.", "electronic_dielectric_constant": 2.52, "static_dielectric_constant": 6.04, "mean_born_charges_e": {"Al": 2.78, "B": 2.15, "O": -1.67}}, "run_times": ["r²SCAN+rVV10 relaxation, perturbation theory with a field and Allen–Feldman sums in our DFT code (100 atoms): 330 s on 16 vCPUs (AMD EPYC)."]}